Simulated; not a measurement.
{"formula": "Y6GaSe5", "space_group": "C2/m", "property": "orbital make-up of the electronic states", "method": {"name": "r²SCAN, with Löwdin's projections of the states", "program": "our DFT code", "known_error": "In our tests on 61 crystals, our DFT code and VASP agreed within 0.05 eV on a centre and 1 point on a share nine times in ten, but another choice of orbitals often changes a share by 10 to 60% of itself, and typically moves a centre by 0.1 eV, or by 0.3 for an early metal's d and 0.7 for a metal's p."}, "notes": ["Our DFT code projects the states on free atoms' orbitals, made orthogonal by Löwdin's method, and our own script averages over energy, so counts and shares are approximate.", "A shell's centre is the mean energy of the middle 80% of its filled states, over all its element's atoms, and its marks are the means around their 10% and 90% points. Its count includes its share of the bonds, so a formally empty shell has one too.", "Energies are from the Fermi level, and states are counted down to −17 eV. A shell may have gaps between its marks, so its centre is a mean and needn't be a level. Weight in a distant band can pull a mark far out, and the centre too.", "Densities of states are of both spins, and are converged to about 5%, except beside narrow peaks and in dips. Those at the Fermi level are averaged over about 0.1 eV, so beside a steep edge they take in its tail.", "The rest of the states lies in shells that aren't named, such as most elements' outer s, or in no orbital, as between the atoms. Most metals' empty p shells aren't projected on, so their neighbours' counts and shares take in part of that weight.", "The d shell of Y is wide enough to take in part of the neighbours' states, so its weight in the filled states and at the Fermi level can be too high.", "These states are calculated without spin–orbit coupling, which would split Se 4p."], "structure": {"cell": {"a": 7.109, "b": 12.307, "c": 7.104, "beta": 109.43}, "sites": [["Y", "4i", 0.241, 0, 0.7565], ["Y", "8j", 0.2418, 0.1612, 0.2423], ["Ga", "2a", 0, 0, 0], ["Se", "2d", 0, 0.5, 0.5], ["Se", "4g", 0, 0.3339, 0], ["Se", "4h", 0, 0.1705, 0.5]], "relaxed_in": "r²SCAN", "starting_structure": "a calculated one from the Alexandria database"}, "values": {"filled_shells": {"Y 4d": {"electrons_per_atom": 2.1, "centre_eV": null, "lower_mark_eV": null, "upper_mark_eV": -0.5}, "Ga 4s": {"electrons_per_atom": 1.2, "centre_eV": -6.42, "lower_mark_eV": -7.0, "upper_mark_eV": -4.9}, "Ga 4p": {"electrons_per_atom": 2.6, "centre_eV": -1.5, "lower_mark_eV": -3.6, "upper_mark_eV": -1.0}, "Se 4p": {"electrons_per_atom": 4.6, "centre_eV": -4.99, "lower_mark_eV": -6.1, "upper_mark_eV": -4.1}}, "states_at_the_fermi_level_per_eV_per_atom": 0.36, "mean_states_per_eV_per_atom_in_ranges_from_the_fermi_level": {"−1.5 to 0 eV": 0.35, "−0.3 to 0 eV": 0.32, "0 to 0.3 eV": 0.39, "0 to 1.5 eV": 0.57}, "shares_at_the_fermi_level_percent": {"Y 4d": 82, "Se 4p": 8, "Ga 4p": 4, "the rest": 6}, "states_at_the_fermi_level_per_eV_per_atom_of_its_element": {"Y 4d": 0.59, "Ga 4s": 0.004, "Ga 4p": 0.17, "Se 4p": 0.065}}, "ground_state": {"method": "r²SCAN", "program": "our DFT code", "energy_above_hull_meV_per_atom": 0, "magnetic_order": "none"}, "notes_on_the_results": {"notes": ["Part of Y 4d lies far down, among the s bands, which pull its lower mark down to −9.8 eV, and can pull its centre too, which comes out at −3.47 eV, so neither is given as a value.", "Within 1.5 eV of the Fermi level the density of states, per eV and atom and averaged over about 0.1 eV, is highest (1.07) at −1.45 eV. It stays above half of that from −1.78 to −1.27 eV, which reaches beyond those 1.5 eV. Within 1.5 eV of the Fermi level it is lowest (0.14) at −0.90 eV."]}, "run_times": {"this_property": ["Our DFT code, r²SCAN single point with density of states (12 atoms, 6×6×6 k-mesh, 1,210-point k-mesh for the density of states): 60 s on 16 vCPUs (AMD EPYC)."]}}